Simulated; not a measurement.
{"formula": "Ba2CuMn(P2O7)2", "space_group": "P1", "property": "refractive index and optical absorption", "method": {"name": "r²SCAN+U by independent particles, moved to HSE06's gap, without excitons, local fields, phonons or spin–orbit coupling", "program": "dft", "known_error": "We have no test on magnets, and in our tests on 54 other crystals with direct gaps over 1.2 eV, it missed the refractive index measured below the gap by 3% on average."}, "notes": ["The onsets share the error of HSE06's gap. In our tests on 44 magnetic insulators of 3d metals, HSE06 missed the measured gap, mostly an edge of absorption, by 0.7 eV on average, and was usually too wide.", "The remaining notes are on the crystal's structure and ground state.", "r²SCAN binds monovalent Cu in oxides too weakly against divalent Cu and the metal, by about 0.1 eV for each Cu atom in our test against measurement. So it makes Cu₂O unstable against CuO and Cu, though the real one is stable.", "r²SCAN+U can choose the wrong magnetic order, or give one to a crystal that really has none."], "caution": "Some of these results are doubtful; see the notes after them.", "values": {"refractive_index_at_long_wavelengths": 1.68, "electronic_permittivity": 2.81, "refractive_index_at_589_nm": 1.7, "refractive_index_at_589_nm_by_polarisation": {"at 4° from b": 1.66, "nearly perpendicular to the ab plane": 1.7, "nearly perpendicular to the bc plane": 1.74}, "birefringence_at_long_wavelengths": 0.064, "birefringence_at_589_nm": 0.079, "abbe_number": null, "onset_of_direct_absorption_at_1_per_μm_eV": 2.63, "onset_above_band_gap_eV": 0.02, "onset_of_direct_absorption_at_10_per_μm_eV": 4.03, "direct_absorption_at_589_nm_per_μm": 0, "efficiency_of_an_ideal_solar_cell_0.5_μm_thick_by_direct_absorption_percent": 1.6}, "structure": {"cell": {"a": 5.323, "b": 7.368, "c": 7.601, "alpha": 102.77, "beta": 91.19, "gamma": 94.49}, "sites": [["Ba", "1a", 0, 0, 0], ["Ba", "1a", 0.4131, 0.5504, 0.8627], ["Cu", "1a", 0.0175, 0.1287, 0.5338], ["Mn", "1a", 0.4037, 0.3915, 0.3359], ["P", "1a", 0.4993, 0.9597, 0.3369], ["P", "1a", 0.5108, 0.041, 0.7166], ["P", "1a", 0.9116, 0.5077, 0.1421], ["P", "1a", 0.9271, 0.5929, 0.535], ["O", "1a", 0.1155, 0.444, 0.5313], ["O", "1a", 0.1335, 0.3852, 0.1252], ["O", "1a", 0.2868, 0.1625, 0.7245], ["O", "1a", 0.2967, 0.1044, 0.3478], ["O", "1a", 0.4395, 0.7937, 0.1872], ["O", "1a", 0.4829, 0.894, 0.5247], ["O", "1a", 0.5009, 0.9324, 0.863], ["O", "1a", 0.6585, 0.509, 0.5463], ["O", "1a", 0.6614, 0.3894, 0.1301], ["O", "1a", 0.7634, 0.0599, 0.3359], ["O", "1a", 0.7642, 0.1563, 0.721], ["O", "1a", 0.9219, 0.6282, 0.0048], ["O", "1a", 0.9415, 0.6473, 0.3388], ["O", "1a", 0.9991, 0.7689, 0.6729]], "relaxed_in": "r²SCAN+U (U = 1.7 eV on Mn)", "starting_structure": "a calculated one from the Materials Project"}, "ground_state": {"method": "r²SCAN+U", "program": "dft", "energy_above_hull_meV_per_atom": 5, "magnetic_order": "antiferromagnetic"}, "notes_on_the_results": {"notes": ["Every transition is moved up by 1.94 eV, which makes the least direct gap 2.63 eV, as in HSE06. That is also its band gap, to within 0.02 eV.", "The transition across r²SCAN+U's least direct gap is forbidden or nearly so: its Kane energy 2|p|²/m is under 0.01 eV. No transition at that point up to 3.0 eV higher has a mean Kane energy of 1 eV.", "Some polarisation reaches 1 per μm at 2.63 eV, and each has done so by 4.27 eV. But they don't all reach it at once until 5.07 eV.", "Up to 10 eV, the mean ε₂, smoothed, has peaks of 0.44 at 4.1 eV, 0.60 at 5.2 eV and 0.46 at 8.0 eV.", "The mean index rises by 0.0344 from 656 to 486 nm, for an Abbe number of 20.3, which doesn't count, since the crystal absorbs at or near those wavelengths.", "Sunlight (AM1.5G) offers 4.9 mA/cm² above the band gap of 2.61 eV, of which a film 500 nm thick on a mirror, with no reflection at its front, absorbs 0.8. With only the radiative loss of a perfect absorber with that gap, a film's efficiency would be 1.6%. That is as uncertain as the absorption near the edge.", "The shift exceeds the gap that it corrects, so the strength of the absorption near the edge is uncertain. Where that absorption is strong, the index is uncertain too, even at long wavelengths. In a magnet one shift for all transitions is crude, and those within an ion's own shell, which colour many such crystals, are missing.", "The remaining notes are on the crystal's structure and ground state.", "The crystal has moments on Cu, which has no U, and in our tests on such compounds the gap in r²SCAN+U was typically a third of HSE06's."]}, "run_times": {"this_property": ["HSE06 single point with band energies (44 atoms, 3×3×3 k-mesh, bands at 3 k-points, spin-polarised): 18 min on 32 vCPUs (AMD EPYC).", "r²SCAN+U single point with independent-particle optics, 2 runs (44 atoms, 80 k-points, spin-polarised): 2.0 min (1 k-point for the optics, 86 empty bands) and 86 min (156 empty bands) on 16 vCPUs.", "Together these used 33 vCPU-hours."]}}